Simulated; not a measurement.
{"property": "XPS core-level shifts at a defect", "host": "rutile GeO₂", "formula": "GeO2", "space_group": "P4_2/mnm", "defect": "Y on a site of Ge", "symbol": "Y_Ge(-1)", "charge": -1, "series": ["Core-level shifts of the host's atoms around a guest on a site of Ge in rutile GeO₂"], "method": "Every value is calculated by DFT, and not measured, in the plane-wave PAW program VASP 6.6.1. The cell has 144 sites, on a lattice from r²SCAN in our DFT code, with one mean-value k-point, a cutoff of 410 eV, a finer grid for the density than usual and the PAW files Ge_d_GW, O and Y_sv. The start is the lowest state of this charge in an earlier search of many sites, shapes and spins, in r²SCAN and HSE06. Its relaxation is in the meta-GGA r²SCAN, as a closed shell. That state's bonds, charges and core levels are used to choose at most three atoms, within 5.5 Å of the defect. On that structure, r²SCAN, the screened hybrid HSE06 and the GGA PBEsol give each one's binding energy as the difference of two total energies (ΔSCF), without and with a whole core hole. Its electron leaves the cell, the valence electrons relax, and the atoms and the other core electrons are held. The hole has no spin, and there is no spin–orbit coupling. Such an energy holds a constant of the PAW file, so only its shift is given, from a reference in the same supercell. Our own code aligns each cell with the perfect one by its far atoms' core levels, and takes out the potential of a charged defect's images, as Kumagai and Oba's point charges (Phys. Rev. B 89, 195205) in the crystal's calculated static permittivity. Bader charges are from critic2, with the smooth valence density summed in the whole density's basins, so they can differ from all-electron ones. The warm-ups start from neutral atoms' density, which in a charged cell draws a harmless warning from VASP's mixer (BRMIX).", "definitions": "A positive shift is to a higher binding energy. It's that between two peaks of one sample, with one Fermi level, in the limit of few defects. A defect that moves the Fermi level also moves all the peaks together, which isn't counted. A charged defect's own potential is counted, with no screening by free carriers or by a nearby defect of the other sign. The initial-state part is from the Kohn–Sham core level in the ground state, and the screening part is the rest, which is negative where the electrons screen the hole better than at the reference. The final state is the one that an SCF with a closed shell reached, and there are no satellites, widths or intensities. Few atoms lie beside a dilute defect, so a shift doesn't show that its peak could be seen. A small v is a vacancy.", "lab_check": "This method missed its lab check, whose mark was a mean miss of 25%. On 36 shifts of a host's atom with one or two known bonds changed, r²SCAN's mean miss was 0.63 eV, or 56% of the measured shifts' mean size (59% in HSE06 and 52% in PBEsol). Of the 34 that were measured at 0.3 eV or more, it gave 33 the right sign and 1 almost no shift, but it gave the smaller shift of Si–H in silicon the wrong sign. All are lines of O, C, Si, Ge or As, so no metal's line was checked, and none was measured at a lone defect in a bulk crystal. They are of the same bond at a surface, at an interface or in a film, where its strain, screening and charge differ. Our shift was too large in 13 of the 14 where our defect was charged (mostly O–H), and too small in 15 of the 22 where it was neutral. On 6 shifts between two forms of a guest, mostly in heavily doped or implanted samples, r²SCAN's mean miss was 2.55 eV (89%), with every sign right. Most of that miss is from two shifts in SiO₂ between forms of opposite charge, which it made about 2.5 times too large.", "known_error": "In our tests in r²SCAN, a cell about twice as large moved 35 shifts at 16 charged defects by a mean 0.02 eV (1.5% of their mean size) and at most 0.08, and 12 shifts at 6 neutral ones by a mean 0.04 eV (6%) and at most 0.15, at a deep defect in silicon. A cutoff of 600 eV with harder PAW files for the light elements moved 20 shifts by a mean 0.01 eV (0.7%). Like atoms' core levels in the perfect cells differ by up to 0.04 eV, and mostly by under 0.01, so a shift of under 0.1 eV means little. Searching 47 defects again, with three times the random moves, found a state that was over 0.1 eV lower at 5 of their 154 stable charges (3%), all in oxides.", "notes": ["Y's own line isn't given, as this defect is the reference for Y's other forms in this crystal."], "lines": [{"line": "O 1s", "atom": "O4", "which": "the O whose bonds the defect changes most, or one of several such, which is on or near a site of its own, 2.1 Å from the nearest part of the defect", "neighbours_in_r²SCAN": "2 Ge at 1.82 Å and 1 Y at 2.13 Å", "Bader_charge_in_r²SCAN_e": -1.34, "against": "the line of O in the perfect crystal", "shift_eV": {"r²SCAN": -1.1, "HSE06": -1.11, "PBEsol": -1.06}, "agreement_between_methods": "The three methods agree on the sign. They span 0.05 eV, or 5% of their mean size.", "parts_in_r²SCAN_eV": {"initial_state": -1.32, "screening": 0.22}, "alignment_and_images_included_in_r²SCAN_eV": -0.22, "reference_sites_in_r²SCAN": [{"neighbours": "3 Ge at 1.88 to 1.91 Å", "Bader_charge_e": -1.29}]}, {"line": "Ge 2p", "atom": "Ge8", "which": "of the Ge at and around the defect, the one with the largest initial-state shift, which is on or near a site of its own, 2.9 Å from the nearest part of the defect", "neighbours_in_r²SCAN": "6 O at 1.82 to 1.94 Å", "Bader_charge_in_r²SCAN_e": 2.6, "against": "the line of Ge in the perfect crystal", "shift_eV": {"r²SCAN": -0.55, "HSE06": -0.56, "PBEsol": -0.52}, "agreement_between_methods": "The three methods agree on the sign. They span 0.04 eV, or 7% of their mean size.", "parts_in_r²SCAN_eV": {"initial_state": -0.57, "screening": 0.02}, "alignment_and_images_included_in_r²SCAN_eV": -0.21, "reference_sites_in_r²SCAN": [{"neighbours": "6 O at 1.88 to 1.91 Å", "Bader_charge_e": 2.58}]}], "structure_in_r²SCAN": {"shape": "One Y lies on a 6-fold site of Ge, with 6 O at 2.11 to 2.13 Å.", "largest_force_eV_per_Å": 0.02, "triplet_above_the_closed_shell_at_this_structure_and_k_point_eV": 3.35, "nearest_and_most_shifted_atoms": {"columns": "atom, x, y and z (Å from the defect's middle), Bader charge (e), and initial-state shift (eV; Ge 2p and O 1s) from its own site in the perfect crystal, or for one of the defect's own atoms from its reference", "rows": ["Y1 0.000 0.000 0.000 +2.25 –", "O2 -1.492 -1.487 0.000 -1.32 -0.98", "O3 1.488 1.492 0.000 -1.32 -0.98", "O4 0.925 -0.926 1.681 -1.34 -1.32", "O5 0.926 -0.926 -1.681 -1.34 -1.32", "O6 -0.927 0.928 1.680 -1.34 -1.32", "O7 -0.927 0.927 -1.680 -1.34 -1.32", "Ge8 -0.001 0.001 2.947 +2.60 -0.57", "Ge9 -0.001 0.001 -2.947 +2.60 -0.57", "O10 3.019 -1.320 0.000 -1.30 -0.17", "O11 1.321 -3.019 0.000 -1.30 -0.17", "O12 -3.021 1.323 0.000 -1.30 -0.17", "O13 -1.323 3.022 0.000 -1.30 -0.17", "Ge14 2.207 -2.208 1.473 +2.59 -0.33", "Ge15 2.208 -2.207 -1.473 +2.59 -0.33", "Ge16 -2.210 2.209 1.472 +2.59 -0.33"]}, "primitive_cell_Å": ["0.0000 0.0000 2.8701", "4.4116 0.0000 0.0000", "0.0000 4.4116 0.0000"], "supercell_matrix": [[3, 0, 2], [-3, 2, 0], [-3, 0, 2]], "nearest_image_Å": 12.3}, "run_times": ["r²SCAN relaxation in VASP, with core levels and a triplet's single point (144 atoms): 945 s on 16 vCPUs (AMD EPYC).", "r²SCAN relaxation of the perfect cell in VASP, with core levels (144 atoms): 446 s on 16 vCPUs (AMD EPYC).", "r²SCAN single point in VASP, and its Bader charges in critic2, 2 runs (144 atoms): 471 to 483 s each on 16 vCPUs (AMD EPYC, Intel Xeon).", "r²SCAN single points without a core hole and with each, in VASP, from a semilocal warm-up, 3 runs (144 atoms): 334 to 848 s each on 16 vCPUs (AMD EPYC, Intel Xeon).", "HSE06 single point without a core hole, in VASP, from a semilocal warm-up, 2 runs (144 atoms): 1,180 to 1,291 s each on 16 vCPUs (AMD EPYC, Intel Xeon).", "HSE06 single point with a core hole, in VASP, from a semilocal warm-up, 4 runs (144 atoms): 765 to 1,504 s each on 16 vCPUs (AMD EPYC, Intel Xeon).", "PBEsol single points without a core hole and with each, in VASP, from a semilocal warm-up, 3 runs (144 atoms): 226 to 488 s each on 16 vCPUs (AMD EPYC, Intel Xeon).", "PBEsol single point without a core hole, in VASP, from a semilocal warm-up (144 atoms): 263 s on 16 vCPUs (AMD EPYC)."]}